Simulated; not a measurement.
{"formula": "YScSe3", "space_group": "R3", "property": "phonon spectrum", "method": {"name": "harmonic phonons by finite displacements in r²SCAN+rVV10", "program": "The DFT code for the forces and phonopy 4.13 for the interpolation, with our own scripts for the force constants and sums", "known_error": "In our tests of r²SCAN on insulators without moments, the highest optical frequency at Γ, without any longitudinal shift, was typically 1.3% from the measured one (91 crystals) and the entropy at 298 K 1.2% (62), with nine in ten within about 6 and 4%, but one soft polar mode was 30% too low."}, "notes": ["The force constants are from frozen waves at 4 distinct wavevectors, on a superlattice that is at least 13 Å across.", "The LO–TO splitting is from Born charges and ε∞ found by perturbation theory with r²SCAN.", "The optical frequencies at Γ are without the shift of the longitudinal modes.", "The sums over the modes are given whether or not the crystal survives to each temperature, and leave out anharmonicity and thermal expansion.", "An instability between the calculated wavevectors could be missed, as could a weak one to a uniform strain.", "The Debye temperature is that of a Debye spectrum with the same mean frequency, and can lie far from the usual one, which rests on the sound waves.", "The dispersion's lines are in the reciprocal axes of the conventional cell, and run from Γ up to the wave that doubles the primitive cell. A point with * is interpolated, which is least sure for the lowest branches, and can make a real mode imaginary. At ζ = 0 the longitudinal modes have their shift for that direction.", "Wavevectors q are in the reciprocal axes of the conventional cell.", "The remaining notes are on the crystal's structure and ground state.", "The gap in r²SCAN+rVV10 is typically 20 to 30% too narrow, by our tests."], "structure": {"cell": {"a": 6.942, "c": 19.097}, "sites": [["Y", "3a", 0, 0, 0], ["Y", "3a", 0, 0, 0.3099], ["Sc", "3a", 0, 0, 0.4943], ["Sc", "3a", 0, 0, 0.6736], ["Se", "9b", 0.0085, 0.6883, 0.4106], ["Se", "9b", 0.017, 0.3716, 0.2466]], "relaxed_in": "r²SCAN+rVV10", "starting_structure": "a calculated one from the Alexandria database"}, "values": {"has_imaginary_modes": false, "highest_frequency_cm-1": 299, "optical_frequencies_at_gamma_cm-1": [74, 102, 102, 102, 107, 107, 118, 118, 131, 131, 150, 151, 155, 155, 163, 171, 171, 173, 198, 198, 200, 204, 204, 212, 226, 226, 281], "highest_longitudinal_frequency_at_gamma_cm-1": 296, "frequencies_at_zone_boundary_cm-1": {"q = (0, 1/2, 1)": [45, 65, 71, 76, 83, 88, 94, 98, 110, 115, 120, 127, 129, 143, 147, 156, 164, 168, 170, 175, 186, 190, 191, 194, 201, 215, 225, 251, 258, 273], "q = (0, 0, 3/2)": [46, 46, 68, 82, 98, 98, 100, 108, 108, 116, 116, 135, 135, 147, 147, 150, 162, 166, 169, 172, 172, 191, 193, 193, 202, 202, 235, 235, 274, 299], "q = (1/2, 0, 1/2)": [51, 60, 68, 76, 83, 93, 101, 106, 109, 116, 123, 132, 138, 140, 148, 149, 153, 163, 172, 173, 177, 184, 192, 196, 204, 217, 229, 250, 260, 278]}, "dispersion_cm-1": {"(ζ, 0, 0)": {"ζ = 0": [0, 0, 0, 74, 102, 103, 104, 107, 109, 117, 118, 131, 132, 150, 151, 155, 159, 163, 171, 173, 186, 198, 200, 200, 204, 212, 213, 226, 281, 286], "ζ = 3/4*": [49, 54, 67, 71, 89, 96, 103, 108, 111, 116, 120, 126, 130, 141, 143, 158, 161, 167, 169, 175, 182, 185, 191, 198, 203, 209, 232, 245, 262, 286], "ζ = 3/2": [45, 65, 71, 76, 83, 88, 94, 98, 110, 115, 120, 127, 129, 143, 147, 156, 164, 168, 170, 175, 186, 190, 191, 194, 201, 215, 225, 251, 258, 273]}, "(ζ, ζ, 0)": {"ζ = 0": [0, 0, 0, 74, 102, 103, 104, 107, 109, 117, 118, 131, 132, 150, 151, 155, 159, 163, 171, 173, 186, 198, 200, 200, 204, 212, 213, 226, 281, 286], "ζ = 1/3*": [57, 62, 66, 75, 78, 86, 100, 104, 110, 113, 121, 129, 135, 146, 149, 156, 161, 166, 171, 172, 179, 181, 187, 198, 203, 211, 227, 254, 261, 272], "ζ = 1/2": [45, 65, 71, 76, 83, 88, 94, 98, 110, 115, 120, 127, 129, 143, 147, 156, 164, 168, 170, 175, 186, 190, 191, 194, 201, 215, 225, 251, 258, 273]}, "(0, 0, ζ)": {"ζ = 0": [0, 0, 0, 74, 102, 103, 103, 107, 107, 117, 117, 131, 131, 151, 155, 155, 162, 164, 171, 171, 173, 198, 198, 204, 204, 210, 226, 226, 272, 296], "ζ = 3/4*": [31, 34, 54, 71, 99, 101, 102, 106, 108, 116, 117, 129, 138, 148, 151, 154, 163, 164, 168, 171, 175, 190, 199, 201, 203, 207, 222, 236, 273, 298], "ζ = 3/2": [46, 46, 68, 82, 98, 98, 100, 108, 108, 116, 116, 135, 135, 147, 147, 150, 162, 166, 169, 172, 172, 191, 193, 193, 202, 202, 235, 235, 274, 299]}}, "density_of_states": {"bin_width_cm-1": 20, "percent_of_modes": [0, 1, 5, 8, 9, 12, 10, 10, 14, 11, 7, 4, 4, 4, 1]}, "mean_frequency_cm-1": 151, "mean_frequency_by_element_cm-1": {"Y": 145, "Sc": 196, "Se": 138}, "debye_temperature_of_the_mean_frequency_K": 290, "widest_gap_cm-1": 0, "zero_point_energy_meV_per_atom": 28.1, "vibrational_free_energy_meV_per_atom": {"50 K": 27, "100 K": 23, "200 K": 2, "298 K": -30, "600 K": -171, "1000 K": -418}, "vibrational_entropy_J_per_K_mol_atoms": {"50 K": 3.9, "100 K": 12.7, "200 K": 26.6, "298 K": 35.8, "600 K": 52.8, "1000 K": 65.4}, "isochoric_heat_capacity_J_per_K_mol_atoms": {"50 K": 8.1, "100 K": 16.9, "200 K": 22.4, "298 K": 23.7, "600 K": 24.6, "1000 K": 24.8}, "isochoric_specific_heat_at_298_K_J_per_g_K": 0.32, "mean_on_site_force_constant_N_per_m": {"Y": 129, "Sc": 113, "Se": 101}, "rms_displacement_along_one_axis_at_298_K_Å": {"Y": 0.095, "Sc": 0.095, "Se": 0.095}, "rms_displacement_along_one_axis_at_0_K_Å": {"Y": 0.041, "Sc": 0.048, "Se": 0.043}, "rms_displacement_by_axis_at_298_K_Å": {"Y": {"c": 0.107, "perpendicular to c": 0.089}, "Sc": {"c": 0.092, "perpendicular to c": 0.097}, "Se": {"c": 0.098, "perpendicular to c": 0.094}}}, "ground_state": {"method": "r²SCAN+rVV10", "program": "dft", "energy_above_hull_meV_per_atom": 38, "magnetic_order": "none"}, "notes_on_the_results": {"notes": ["The zone's boundary is listed only where a wave doubles the cell. The softest mode there has 54% of its kinetic energy on Se, 35% on Y and 11% on Sc. Y moves furthest.", "The spectrum has no gap wider than 6 cm⁻¹."]}, "run_times": {"this_property": ["r²SCAN+rVV10 single point (10 atoms, 128 k-points): 33 s on 4 vCPUs (Intel Xeon).", "r²SCAN+rVV10 single point, 92 runs: from 7 s (10 atoms, 128 k-points) to 88 s (20 atoms, 64 k-points) on 16 vCPUs, summing to 64 min.", "r²SCAN DFPT permittivity and Born charges with their ground state (10 atoms, 4×4×4 k-mesh, further k-points of its own for the field's response): 78 s on 16 vCPUs (Intel Xeon).", "phonopy, phonon spectrum and thermal properties from given force constants (10 atoms): 3 s on 4 vCPUs (AMD EPYC).", "phonopy, phonon density of states from given force constants (10 atoms): 2 s on 4 vCPUs (AMD EPYC).", "phonopy, phonon dispersion from given force constants (10 atoms): 2 s on 4 vCPUs (AMD EPYC).", "Together these used 17 vCPU-hours."]}}